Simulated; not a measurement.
{"formula": "Bi4MgO8", "space_group": "P-1", "property": "surface energy and band edges", "of": {"face": "(0 0 1)", "termination": "half a plane of Bi, with Bi at 1.15 Å and O at 1.29 Å beneath it as cut"}, "method": {"name": "r²SCAN on a slab, with HSE06 for the band edges that are marked so", "program": "dft", "known_error": "In our tests on ten faces, ionisation energies were on average 0.4 eV off in HSE06 and 0.8 in r²SCAN, and up to 1.1 and 1.7 too low (MgO), and seven faces' affinities 0.3 and 0.4 eV off on average, and up to 0.9 and 1.2; the surface energy is untested."}, "notes": ["The cut leaves half of one plane on each side, and a face that ends in a whole plane can have very different values.", "The cut breaks 13.2 Bi–O (2.36 to 2.64 Å) bonds per nm², for the two new faces together.", "The slab is bare and stoichiometric. A learned potential (PET-OMat) chose its cut and starting positions, from which r²SCAN relaxed it, with its middle held. A reconstruction may have been missed."], "caution": "The crystal's structure or ground state is in some doubt; see the notes after the results.", "structure": {"cell": {"a": 6.262, "b": 6.27, "c": 6.454, "alpha": 110.5, "beta": 111.82, "gamma": 104.56}, "sites": [["Bi", "1a", 0, 0, 0], ["Bi", "1f", 0.5, 0, 0.5], ["Bi", "2i", 0.2978, 0.4944, 0.7212], ["Mg", "1c", 0, 0.5, 0], ["O", "2i", 0.0048, 0.6644, 0.7684], ["O", "2i", 0.0466, 0.8475, 0.2528], ["O", "2i", 0.3984, 0.6381, 0.1327], ["O", "2i", 0.4153, 0.1889, 0.2351]], "relaxed_in": "r²SCAN", "starting_structure": "a calculated one from the Materials Project", "slab": {"atoms": 78, "thickness_A": 15.6, "surface_cell": {"a": 6.26, "b": 12.53, "gamma": 75.6}}}, "values": {"surface_energy_J_per_m2": 0.37, "ionisation_energy_eV": 4.64, "electron_affinity_eV": 3.54, "ionisation_energy_hse06_eV": 5.0, "electron_affinity_hse06_eV": 3.29, "gap_at_face_eV": 1.09, "tensile_surface_stress_averaged_over_directions_N_per_m": 0.5, "outer_atoms_move_out_from_slab_middle_A": {"Bi": -0.4}}, "ground_state": {"method": "r²SCAN", "program": "dft", "energy_above_hull_meV_per_atom": 89, "magnetic_order": "none"}, "notes_on_the_results": {"notes": ["The values leave out spin–orbit coupling, which takes the crystal's gap from 1.09 to 1.09 eV, and can move both band edges.", "The remaining notes are on the crystal's structure and ground state.", "Learned potentials relaxed some other structures of this formula and put them higher, and DFT didn't calculate them, so one may still be lower.", "At its size, the gap in r²SCAN is typically 20 to 40% too narrow, by our tests, and can be under half the real one."]}, "run_times": {"this_property": ["The learned potential PET-OMat, first guess at the structure, which DFT may not use (13 atoms): 12 s on 4 vCPUs (AMD EPYC).", "The learned potential PET-OMat, screening and relaxations of candidate slabs, 3 runs (at most 128 atoms): from 75 s (1 face) to 11 min (18 faces) on 16 vCPUs, summing to 14 min.", "r²SCAN relaxation in a fixed cell (26 atoms, 9 k-points, cell with vacuum, 7 steps): 42 s on 4 vCPUs (AMD EPYC).", "r²SCAN single point, 3 runs: from 9 s (13 atoms, 80 k-points) to 33 s (26 atoms, 16 k-points, cell with vacuum) on 4 vCPUs, summing to 57 s.", "r²SCAN relaxation in a fixed cell, 5 runs (cell with vacuum): from 33 s (52 atoms, 6 k-points, 9 steps) to 5.4 min (78 atoms, 24 k-points, 15 steps) on 16 vCPUs, summing to 8.7 min.", "r²SCAN relaxation in a fixed cell (52 atoms, 6 k-points, cell with vacuum, 10 steps): 3.9 min on 4 vCPUs (Intel Xeon Platinum 8488C).", "r²SCAN single point, 10 runs: from 15 s (52 atoms, 6 k-points, cell with vacuum) to 5.9 min (78 atoms, 45 k-points, cell with vacuum) on 16 vCPUs, summing to 13 min.", "r²SCAN single point, 2 runs (cell with vacuum): 23 s (26 atoms, 4 k-points) and 33 s (52 atoms, 2 k-points) on 4 vCPUs (Intel Xeon).", "r²SCAN single point (26 atoms, 624 k-points): 5 s on one H100 GPU.", "r²SCAN single point with band energies, 3 runs (cell with vacuum): from 40 s (39 atoms, 16 k-points, bands at 20 k-points) to 4.2 min (78 atoms, 48 k-points, bands at 17 k-points) on 16 vCPUs (Intel Xeon), summing to 6.9 min.", "r²SCAN single point with band energies, 2 runs (13 atoms, bands at 1 k-point): 14 s (48 k-points) and 25 s (100 k-points) on 4 vCPUs (Intel Xeon).", "HSE06 single point with band energies (13 atoms, 100 k-points, bands at 3 k-points): 40 s on 16 vCPUs (Intel Xeon).", "HSE06 single point, 3 runs (cell with vacuum): from 31 s (26 atoms, 4 k-points) to 3.4 min (52 atoms, 6 k-points) on 16 vCPUs (Intel Xeon), summing to 4.7 min.", "Together these used 13 vCPU-hours and 5 s of an H100.", "These runs were for 4 cuts of its faces together."]}}